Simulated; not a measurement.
{"formula": "W2Co3Ni3", "space_group": "R32", "property": "magnetic moments under pressure", "method": {"name": "r²SCAN, from cells of slightly less and more volume with the shape and atoms relaxed, at 0 K", "program": "dft", "known_error": "In our tests of r²SCAN on three strongly magnetic metals, the net moment's fall with pressure was within 12% of the measured one in two of them, but three times too small in YFe₂, and in 29 crystals whose d ln m/d ln V was 1 or more, another meta-GGA found no magnetic order in half, and typically differed by a factor of two in the rest."}, "notes": ["The values leave out spin–orbit coupling.", "The remaining notes are on the crystal's structure and ground state.", "r²SCAN puts the magnetic metals Cr, Fe and Co too low in energy beside many of their compounds, so one that has been made can seem unstable, most of all where that element is among its competing phases."], "caution": "The crystal's structure or ground state is in some doubt; see the notes after the results.", "values": {"log_moment_slope_with_log_volume": 11.7, "hydrostatic_bulk_modulus_GPa": 242}, "structure": {"cell": {"a": 6.7, "c": 7.218}, "sites": [["W", "6c", 0, 0, 0.218], ["Co", "9d", 0.2984, 0, 0], ["Ni", "9e", 0.754, 0, 0.5]], "relaxed_in": "r²SCAN", "starting_structure": "a calculated one from the Alexandria database"}, "ground_state": {"method": "r²SCAN", "program": "dft", "energy_above_hull_meV_per_atom": 153, "magnetic_order": "antiferromagnetic"}, "notes_on_the_results": {"notes": ["With 2% less and more volume (steps of 0.02 in ln V), and the shape and atoms relaxed, in the same magnetic order, the pressure changes by +5.08 and −4.62 GPa, which is a bulk modulus of 242 GPa. Each 1% of volume changes a by 0.28% and c by 0.44%.", "The integral of the spin density's size, which is 0.34 μB per atom, changes by −25.51% when squeezed and by +21.29% when stretched, so d ln m/d ln V is 11.70.", "The remaining notes are on the crystal's structure and ground state.", "DFT often gives a metal weak moments that the real one lacks, so this one's may not be real.", "In its magnetic order, a distortion strains the crystal by up to 0.8% and shifts atoms by up to 0.03 Å, which is averaged out in the structure that is given."]}, "run_times": {"this_property": ["r²SCAN relaxation in a fixed cell, 11 runs (16 atoms, 480 k-points, spin-polarised): from 2.4 min (3 steps) to 12 min (4 steps) on 16 vCPUs (Intel Xeon), summing to 49 min."]}}